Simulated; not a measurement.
{"material": "amorphous SiO₂/largely crystalline HfO₂ with an oxide layer of 75% Ga and 25% C", "family": "dipole layers between amorphous silica and largely crystalline hafnia", "design": {"dopant": "C", "codopant": "Ga", "share": 75}, "added_cations_1e14_per_cm2": {"C": 1.81, "Ga": 5.44}, "method": "Learned potentials made this structure. NEP89 quenched the two films, and PET-MAD relaxed them, and then, with every mass set to 25 u, melted the middle of the stack at 5000 K, held it at 3200 K for 4.5 ps, cooled it to 1400 K in 9 ps and then to 100 K, and relaxed it. r²SCAN at 500 eV (PAW, Γ point, dipole correction) then relaxed it for up to 12 steps, towards 0.12 eV/Å. Atoms tagged 0 stayed where the potentials put them, and those tagged 2 moved as one body. The undoped stacks' and crystalline oxides' values were calculated beforehand in the DFT code, with the same PAW files. A threshold shift is the vacuum step of a blank, which is the same stack with a layer of HfO₂, less this stack's. In trials with C alone, no chain of bonds joined the silica to the hafnia in 12 of 16 cells. The shift of such a cell is that of two separate faces with the oxide between them, and not of a bonded gate stack. About half of the carbon was free CO₂.", "check_against_measurements": "This method missed its check: for six elements, differences between mean shifts were 0.32 V off, where 0.25 was allowed and predicting no change gives 0.44. That supports a large change's direction, and not its size. The other quantities are unchecked. No measured shift was compared for C. No measured shift was compared for Ga.", "limits": "There is no silicon channel, gate metal or fixed charge, and the layer was put at the interface by hand. The potentials have no explicit long-range electrostatics. PET-MAD's energies favour large dipoles more than r²SCAN's do, so it probably exaggerates differences between layers. The slab's free faces can set its gap. The melt's height is fixed by an assumed volume for each oxide, which the added thickness mostly repeats.", "note": "This is one small glass. Its step scatters from glass to glass by 0.6 to 1.2 V, depending on the layer, so only the mean of many is a prediction. A state's shares are as the DFT code divides it among the atoms, and another division would give other shares.", "zero_of_the_shifts": "The blank only adds HfO₂ to HfO₂, which should shift nothing, yet its vacuum step lies 0.26 ± 0.05 V from that of the stack with no layer, for an unknown cause. So the zero of these shifts is unsure by about that much, and those from the blank were mostly more negative than the measured ones.", "threshold_shift_of_all_cells_V": {"mean": 0.051, "standard_error": 0.082, "cells": 126, "mean_from_the_stack_with_no_layer": 0.314}, "r2SCAN": {"vacuum_step_hafnia_less_silica_eV": -1.289, "slab_gap_eV": 3.764, "highest_filled_state_shares": {"O": 0.95, "Si": 0.0, "Hf": 0.05, "Ga": 0.0, "C": 0.0}, "lowest_empty_state_shares": {"O": 0.45, "Si": 0.01, "Hf": 0.46, "Ga": 0.06, "C": 0.01}, "threshold_shift_V": -0.212, "largest_force_left_eV_per_angstrom": 0.143, "dopants": {"C": {"effective_coordination_number": 2.5, "oxygen_bond_angstrom": 1.221, "share_of_its_oxygens_on_Si": 0.0, "share_of_its_oxygens_on_Hf": 0.0}, "Ga": {"effective_coordination_number": 4.08, "oxygen_bond_angstrom": 1.884, "share_of_its_oxygens_on_Si": 0.43, "share_of_its_oxygens_on_Hf": 0.52}}, "Si_O_Si_bridges": 43, "oxygens_on_one_Si": 10, "O_O_bonds": 0}, "structure_from_the_learned_potentials": {"cell_angstrom": [10.5, 10.5, 29.0], "elements": "O Si O O O O Si O O O Si O O O Si O O Si O Si O Si O O O Si O Si Si O Si Si O O O O Si O O O O O Si O O O O O Si Si Si Si O O O O O O O O Si O O Si Si Si O O Si O Si O O Hf O Hf Hf Hf Hf O Hf O Hf Hf O O Hf O Hf O Hf O Hf O O Hf O O O Hf O Hf O O O O O O O O O O Hf O O O O O O O O O O O Hf Hf Hf O Hf O O Hf O O O O Hf O Hf O Hf O O O O O O Ga O C O O O O Ga O O O C Ga O O Ga Ga Ga", "tags": "010100001001101001000101011101000010001111011110110101011011111010010011112211221221121212112222111112212221122121222111122212211112121112222121111111111111111111111", "positions_angstrom": [[2.121, 7.28, 5.242], [6.548, 9.008, 9.907], [10.264, 1.556, 7.978], [5.686, 0.882, 14.595], [2.691, 8.242, 7.732], [8.355, 8.876, 6.797], [4.831, 10.38, 6.126], [0.05, 10.174, 6.017], [3.292, 2.787, 12.152], [6.27, 8.581, 8.365], [0.687, 0.964, 6.754], [2.846, 9.078, 11.175], [1.454, 2.635, 9.94], [10.127, 7.461, 5.614], [1.624, 5.428, 13.023], [0.096, 8.623, 8.029], [5.405, 4.219, 6.392], [4.574, 5.386, 10.03], [1.073, 3.748, 7.582], [0.381, 2.865, 8.737], [3.674, 9.359, 5.548], [8.664, 2.997, 10.621], [3.021, 3.514, 5.719], [6.486, 7.771, 10.98], [0.8, 4.905, 5.259], [5.196, 1.814, 15.86], [5.992, 3.766, 13.36], [5.124, 10.085, 13.786], [0.868, 6.426, 5.826], [6.361, 8.96, 13.329], [1.425, 3.586, 6.007], [3.498, 0.993, 8.349], [4.831, 1.484, 5.652], [4.603, 10.494, 7.719], [7.895, 9.9, 10.175], [6.742, 6.724, 6.635], [9.913, 8.779, 6.567], [4.023, 2.496, 7.951], [3.318, 0.832, 9.949], [3.372, 4.323, 10.01], [0.13, 5.949, 17.247], [8.166, 4.144, 11.68], [6.857, 8.356, 6.879], [3.87, 6.78, 10.486], [1.847, 6.956, 12.392], [9.561, 3.612, 9.413], [5.696, 4.967, 11.093], [1.055, 6.288, 7.445], [2.535, 7.518, 11.002], [6.762, 4.716, 12.289], [1.317, 7.613, 8.335], [6.071, 7.474, 12.533], [0.813, 2.128, 5.604], [9.796, 8.733, 12.969], [2.126, 0.716, 7.496], [7.315, 2.038, 10.376], [1.363, 4.442, 11.796], [6.137, 9.443, 5.883], [9.512, 1.646, 11.116], [1.382, 7.308, 9.897], [3.924, 10.267, 11.007], [7.791, 0.461, 12.64], [3.946, 2.832, 15.33], [5.452, 5.758, 7.006], [8.109, 0.751, 11.086], [3.242, 7.932, 6.214], [4.287, 6.706, 6.399], [5.313, 9.915, 10.326], [4.372, 2.923, 6.408], [5.309, 5.519, 8.612], [2.401, 3.456, 10.977], [7.045, 6.225, 12.934], [2.76, 3.684, 18.237], [6.787, 4.708, 16.135], [2.664, 3.43, 21.736], [4.414, 4.844, 22.222], [6.124, 3.755, 19.612], [9.332, 2.652, 19.756], [4.413, 10.091, 22.236], [6.168, 5.956, 21.942], [2.871, 5.727, 18.996], [9.662, 3.426, 21.74], [0.913, 4.841, 22.222], [2.68, 9.205, 19.478], [4.151, 9.276, 14.803], [2.663, 0.704, 21.94], [9.822, 5.603, 19.084], [4.412, 8.717, 23.708], [1.046, 7.796, 17.016], [7.91, 3.468, 23.695], [3.895, 6.929, 15.011], [2.953, 5.842, 16.856], [9.664, 2.175, 23.324], [2.663, 8.678, 21.752], [4.41, 3.472, 23.693], [0.915, 10.09, 22.236], [1.01, 5.062, 20.047], [5.022, 7.756, 16.551], [0.828, 9.715, 20.18], [2.649, 2.291, 19.697], [4.373, 4.768, 20.101], [7.916, 4.842, 22.226], [0.913, 6.276, 23.753], [8.069, 4.533, 20.149], [4.414, 1.033, 23.752], [6.161, 3.432, 21.738], [6.161, 8.679, 21.752], [6.349, 5.232, 18.074], [4.852, 2.143, 19.594], [0.914, 1.032, 23.754], [0.916, 3.47, 23.693], [5.269, 5.53, 15.254], [2.664, 7.423, 23.332], [6.228, 9.366, 18.207], [7.919, 6.276, 23.756], [9.663, 0.699, 21.945], [6.166, 0.704, 21.942], [10.212, 9.039, 17.704], [8.558, 4.656, 15.416], [9.639, 7.571, 15.546], [9.549, 3.831, 18.251], [9.665, 5.954, 21.938], [9.662, 8.675, 21.751], [4.414, 6.277, 23.752], [6.078, 0.432, 19.445], [7.912, 10.089, 22.238], [6.164, 2.18, 23.323], [4.589, 7.217, 13.093], [9.516, 8.995, 19.571], [7.968, 10.155, 20.098], [2.974, 5.097, 13.905], [2.664, 2.18, 23.322], [1.552, 7.362, 18.993], [2.662, 5.956, 21.937], [7.979, 9.055, 15.386], [2.726, 8.984, 17.395], [6.038, 7.403, 18.219], [7.914, 1.03, 23.758], [9.665, 7.422, 23.332], [0.914, 8.717, 23.708], [6.166, 7.425, 23.333], [2.619, 0.594, 18.854], [7.909, 8.716, 23.709], [4.262, 7.282, 19.131], [6.337, 2.799, 16.42], [8.624, 7.236, 19.304], [1.079, 3.59, 15.656], [4.327, 9.527, 16.68], [0.695, 2.132, 19.963], [9.602, 1.09, 16.768], [4.796, 0.768, 17.034], [7.364, 2.096, 19.363], [9.725, 1.062, 15.627], [7.724, 7.208, 16.616], [8.318, 9.532, 13.575], [1.799, 7.705, 15.072], [4.47, 9.967, 20.189], [0.319, 5.73, 13.953], [8.431, 7.94, 15.859], [2.639, 3.983, 16.405], [4.325, 0.178, 12.521], [9.457, 1.111, 17.923], [10.298, 4.839, 15.709], [4.164, 3.597, 13.549], [0.302, 7.651, 13.949]]}, "structure_after_r2SCAN": {"cell_angstrom": [10.5, 10.5, 29.0], "elements": "O Si O O O O Si O O O Si O O O Si O O Si O Si O Si O O O Si O Si Si O Si Si O O O O Si O O O O O Si O O O O O Si Si Si Si O O O O O O O O Si O O Si Si Si O O Si O Si O O Hf O Hf Hf Hf Hf O Hf O Hf Hf O O Hf O Hf O Hf O Hf O O Hf O O O Hf O Hf O O O O O O O O O O Hf O O O O O O O O O O O Hf Hf Hf O Hf O O Hf O O O O Hf O Hf O Hf O O O O O O Ga O C O O O O Ga O O O C Ga O O Ga Ga Ga", "tags": "010100001001101001000101011101000010001111011110110101011011111010010011112211221221121212112222111112212221122121222111122212211112121112222121111111111111111111111", "positions_angstrom": [[2.121, 7.28, 5.242], [6.546, 8.97, 9.907], [10.264, 1.556, 7.978], [5.694, 0.819, 14.532], [2.691, 8.242, 7.732], [8.355, 8.876, 6.797], [4.831, 10.38, 6.126], [0.05, 10.174, 6.017], [3.374, 2.886, 12.116], [6.27, 8.581, 8.365], [0.687, 0.964, 6.754], [2.789, 9.053, 11.149], [1.487, 2.573, 9.894], [10.127, 7.461, 5.614], [1.491, 5.342, 12.884], [0.096, 8.623, 8.029], [5.405, 4.219, 6.392], [4.556, 5.374, 10.012], [1.073, 3.748, 7.582], [0.381, 2.865, 8.737], [3.674, 9.359, 5.548], [8.667, 2.999, 10.579], [3.021, 3.514, 5.719], [6.539, 7.683, 10.919], [0.8, 4.905, 5.259], [5.125, 1.755, 15.759], [6.103, 3.667, 13.306], [5.112, 10.04, 13.716], [0.868, 6.426, 5.826], [6.319, 8.945, 13.182], [1.425, 3.586, 6.007], [3.498, 0.993, 8.349], [4.831, 1.484, 5.652], [4.603, 10.494, 7.719], [7.864, 9.906, 10.155], [6.742, 6.724, 6.635], [9.913, 8.779, 6.567], [4.023, 2.496, 7.951], [3.341, 0.816, 9.945], [3.339, 4.337, 9.944], [-0.026, 5.858, 16.957], [8.186, 4.178, 11.595], [6.857, 8.356, 6.879], [3.86, 6.783, 10.432], [1.787, 6.878, 12.294], [9.575, 3.625, 9.393], [5.654, 4.95, 11.106], [1.055, 6.288, 7.445], [2.518, 7.489, 10.96], [6.784, 4.683, 12.245], [1.317, 7.613, 8.335], [6.051, 7.429, 12.459], [0.813, 2.128, 5.604], [9.694, 8.708, 12.769], [2.126, 0.716, 7.496], [7.311, 2.057, 10.324], [1.281, 4.356, 11.661], [6.137, 9.443, 5.883], [9.494, 1.645, 11.09], [1.352, 7.277, 9.878], [3.887, 10.225, 11.001], [7.746, 0.487, 12.597], [3.832, 2.672, 15.19], [5.452, 5.758, 7.006], [8.082, 0.765, 11.048], [3.242, 7.932, 6.214], [4.287, 6.706, 6.399], [5.281, 9.806, 10.377], [4.372, 2.923, 6.408], [5.309, 5.519, 8.612], [2.425, 3.425, 10.927], [7.012, 6.188, 12.943], [2.653, 3.562, 17.941], [6.666, 4.693, 15.758], [2.574, 3.302, 21.35], [4.324, 4.717, 21.835], [6.025, 3.598, 19.208], [9.234, 2.507, 19.374], [4.324, 9.964, 21.849], [6.078, 5.829, 21.555], [2.749, 5.594, 18.732], [9.572, 3.299, 21.354], [0.824, 4.714, 21.835], [2.584, 9.088, 19.142], [4.203, 9.174, 14.736], [2.573, 0.577, 21.553], [9.661, 5.478, 18.771], [4.322, 8.59, 23.321], [1.002, 7.648, 16.735], [7.82, 3.341, 23.308], [3.746, 6.83, 14.85], [2.741, 5.761, 16.619], [9.574, 2.048, 22.937], [2.573, 8.551, 21.365], [4.32, 3.345, 23.306], [0.825, 9.962, 21.849], [0.88, 4.933, 19.694], [4.991, 7.373, 16.336], [0.722, 9.606, 19.813], [2.534, 2.128, 19.36], [4.309, 4.628, 19.736], [7.826, 4.714, 21.839], [0.823, 6.149, 23.366], [7.966, 4.413, 19.767], [4.324, 0.906, 23.366], [6.071, 3.304, 21.351], [6.071, 8.552, 21.366], [6.264, 5.127, 17.74], [4.738, 2.019, 19.283], [0.824, 0.904, 23.367], [0.826, 3.343, 23.306], [4.931, 5.177, 14.914], [2.574, 7.296, 22.945], [6.044, 9.174, 17.786], [7.829, 6.148, 23.369], [9.574, 0.571, 21.558], [6.076, 0.577, 21.555], [10.158, 8.914, 17.365], [8.432, 4.419, 15.084], [9.508, 7.412, 15.241], [9.466, 3.718, 17.904], [9.575, 5.827, 21.551], [9.572, 8.548, 21.364], [4.324, 6.15, 23.365], [5.937, 0.343, 18.984], [7.822, 9.962, 21.851], [6.074, 2.052, 22.936], [4.561, 7.153, 12.978], [9.413, 8.874, 19.203], [7.864, 10.02, 19.67], [2.783, 5.037, 13.82], [2.575, 2.053, 22.935], [1.453, 7.247, 18.718], [2.572, 5.829, 21.55], [7.86, 8.91, 15.235], [2.769, 8.768, 17.106], [5.974, 7.171, 18.068], [7.824, 0.903, 23.371], [9.575, 7.295, 22.945], [0.824, 8.59, 23.321], [6.076, 7.298, 22.946], [2.519, 0.459, 18.472], [7.819, 8.589, 23.322], [4.18, 7.12, 18.909], [6.19, 2.825, 16.321], [8.421, 7.132, 18.93], [0.925, 3.462, 15.4], [4.477, 9.309, 16.58], [0.578, 1.955, 19.586], [9.625, 0.824, 16.244], [4.838, 0.675, 16.942], [7.273, 1.945, 18.996], [9.85, 0.591, 15.136], [7.589, 6.93, 16.236], [8.283, 9.532, 13.481], [1.704, 7.648, 14.808], [4.396, 9.844, 19.804], [0.15, 5.657, 13.733], [8.312, 7.747, 15.574], [2.493, 3.866, 16.123], [4.243, 0.155, 12.514], [9.361, 1.057, 17.35], [10.14, 4.705, 15.454], [4.23, 3.719, 13.56], [0.203, 7.579, 13.687]]}, "run_times": ["melt and quench of 2 cells with the learned potential PET-MAD, 64 runs (165 atoms): 2,053 to 5,381 s each on 4 vCPUs (AMD EPYC, Intel Xeon).", "r²SCAN relaxation, 126 runs (165 atoms): 139 to 1,157 s each on 16 vCPUs (AMD EPYC, Intel Xeon).", "HSE06 single point, 4 runs (165 atoms): 400 to 751 s each on 16 vCPUs (AMD EPYC, Intel Xeon)."]}